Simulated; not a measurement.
{"series": "Permittivity and gap: perovskite SrMO₃ with 1 In for M and 1 F for O in 8 formula units, in the lowest arrangement found, stress-free", "what_changes": "M", "about": "These values are gathered from the members' own records, and the series may have further members that aren't given here. A pair of members is compared in the methods that have both. The methods disagree on it if two put it in opposite orders, each by more than any stated margin, and it's otherwise too close to tell if one is within that margin. Signs are counted likewise. A percentage is null where the mean size is within the margin. Agreement between methods doesn't show that they're right.", "quantities": [{"quantity": "1000 over the mean static permittivity", "methods_and_checks": [{"for": ["Hf", "Zr"], "about": "DFT in VASP at 0 K, in small ordered cells, from structures that the learned potential PET-MAD proposed. Each functional has its own relaxations. A ferroelectric cell's permittivity is that of one frozen domain. So a dopant or strain that makes it more polar can lower it here, and yet raise it at room temperature, by bringing the Curie point nearer. No such permittivity has a check against measurements. Of the checks against measurements that bear on such cells, r²SCAN+rVV10 passed 2 and missed 1, as the members' records say. It missed the check of changes with doping and alloying. A doped cell is one arrangement in one shape of cell, either of which can decide the sign of a change."}, {"for": ["Ti"], "about": "DFT in VASP at 0 K, in small ordered cells, from structures that the learned potential PET-MAD proposed. Each functional has its own relaxations. A ferroelectric cell's permittivity is that of one frozen domain. So a dopant or strain that makes it more polar can lower it here, and yet raise it at room temperature, by bringing the Curie point nearer. No such permittivity has a check against measurements. Of the checks against measurements that bear on such cells, r²SCAN+rVV10 passed 2 and missed 3, as the members' records say. It missed the check of changes with doping and alloying. A doped cell is one arrangement in one shape of cell, either of which can decide the sign of a change. Undoped SrTiO₃ is slightly ferroelectric here in r²SCAN+rVV10 and PBEsol, but not in the LDA, so a change that undoes this can raise its permittivity. The real crystal isn't polar even when cold, because of its ions' quantum motion, which is left out here."}], "members": [{"member": "Hf", "note": "By formal charges, its ions' shifts give a polarisation in µC/cm² of 1.4 in r²SCAN+rVV10, 1.4 in PBEsol and 1.4 in the LDA.", "r²SCAN+rVV10": 40.7, "PBEsol": 37.6, "LDA": 40.6}, {"member": "Ti", "note": "By formal charges, its ions' shifts give a polarisation in µC/cm² of 12.2 in r²SCAN+rVV10, 15.2 in PBEsol and 9.8 in the LDA. Its own record lists a doubt.", "r²SCAN+rVV10": 8.7, "PBEsol": 10.9, "LDA": 8.2}, {"member": "Zr", "note": "By formal charges, its ions' shifts give a polarisation in µC/cm² of 1.5 in r²SCAN+rVV10, 1.5 in PBEsol and 1.5 in the LDA. Its own record lists a doubt.", "r²SCAN+rVV10": 34.0, "PBEsol": 31.6, "LDA": 35.5}], "agreement": {"margin": 0.5, "all methods": {"on_each_member's_sign": {"agree": 3, "disagree": 0}, "on_each_pair's_order": {"agree": 3, "disagree": 0}}, "PBEsol against r²SCAN+rVV10": {"on_each_member's_sign": {"agree": 3, "disagree": 0}, "on_each_pair's_order": {"agree": 3, "disagree": 0}, "mean_difference": -1.1, "mean_absolute_difference_as_percent_of_the_mean_size": 9.2, "mean_absolute_difference_in_changes_between_members_as_percent_of_their_mean_size": 16.6}, "LDA against r²SCAN+rVV10": {"on_each_member's_sign": {"agree": 3, "disagree": 0}, "on_each_pair's_order": {"agree": 3, "disagree": 0}, "mean_difference": 0.3, "mean_absolute_difference_as_percent_of_the_mean_size": 2.5, "mean_absolute_difference_in_changes_between_members_as_percent_of_their_mean_size": 6.2}}}, {"quantity": "the permittivity between fields of ±1 MV/cm along the most polarisable axis", "methods_and_checks": [{"for": ["Hf", "Zr"], "about": "DFT in VASP at 0 K, in small ordered cells, from structures that the learned potential PET-MAD proposed. Each functional has its own relaxations. For such cells it has no check against measurements. A doped cell is one arrangement in one shape of cell, either of which can decide the sign of a change."}, {"for": ["Ti"], "about": "DFT in VASP at 0 K, in small ordered cells, from structures that the learned potential PET-MAD proposed. Each functional has its own relaxations. Of the checks against measurements that bear on such cells, r²SCAN+rVV10 passed none and missed 1, as the members' records say. A doped cell is one arrangement in one shape of cell, either of which can decide the sign of a change."}], "members": [{"member": "Hf", "r²SCAN+rVV10": 26.2, "PBEsol": 29.3, "LDA": 27.0}, {"member": "Ti", "note": "The field switches it in every functional. Its own record lists a doubt.", "r²SCAN+rVV10": 194.0, "PBEsol": 207.0, "LDA": 179.0}, {"member": "Zr", "note": "Its own record lists a doubt.", "r²SCAN+rVV10": 32.5, "PBEsol": 35.8, "LDA": 31.9}], "agreement": {"margin": 5.4, "all methods": {"on_each_member's_sign": {"agree": 3, "disagree": 0}, "on_each_pair's_order": {"agree": 2, "disagree": 0, "too_close_to_tell": 1}}, "PBEsol against r²SCAN+rVV10": {"on_each_member's_sign": {"agree": 3, "disagree": 0}, "on_each_pair's_order": {"agree": 3, "disagree": 0}, "mean_difference": 6.47, "mean_absolute_difference_as_percent_of_the_mean_size": 7.7, "mean_absolute_difference_in_changes_between_members_as_percent_of_their_mean_size": 5.9}, "LDA against r²SCAN+rVV10": {"on_each_member's_sign": {"agree": 3, "disagree": 0}, "on_each_pair's_order": {"agree": 2, "disagree": 0, "too_close_to_tell": 1}, "mean_difference": -4.93, "mean_absolute_difference_as_percent_of_the_mean_size": 6.5, "mean_absolute_difference_in_changes_between_members_as_percent_of_their_mean_size": 9.4}}}, {"quantity": "the gap, in eV", "methods_and_checks": ["DFT in VASP at 0 K, in small ordered cells, from structures that the learned potential PET-MAD proposed. Each functional has its own relaxations, but for the hybrids and any G₀W₀, which are on the r²SCAN+rVV10 structures. Of the checks against measurements that bear on such cells, HSE06 passed 1 and missed none, as the members' records say. A doped cell is one arrangement in one shape of cell, either of which can decide the sign of a change."], "members": [{"member": "Hf", "r²SCAN+rVV10": 4.55, "PBEsol": 4.0, "LDA": 3.94, "HSE06": 5.6, "dielectric-dependent hybrid": 6.19}, {"member": "Ti", "note": "Its own record lists a doubt.", "r²SCAN+rVV10": 2.48, "PBEsol": 2.17, "LDA": 2.04, "HSE06": 3.62, "dielectric-dependent hybrid": 3.73}, {"member": "Zr", "note": "Its own record lists a doubt.", "r²SCAN+rVV10": 4.08, "PBEsol": 3.56, "LDA": 3.55, "HSE06": 5.12, "dielectric-dependent hybrid": 5.62}], "agreement": {"margin": 0.02, "all methods": {"on_each_member's_sign": {"agree": 3, "disagree": 0}, "on_each_pair's_order": {"agree": 3, "disagree": 0}}, "PBEsol against r²SCAN+rVV10": {"on_each_member's_sign": {"agree": 3, "disagree": 0}, "on_each_pair's_order": {"agree": 3, "disagree": 0}, "mean_difference": -0.46, "mean_absolute_difference_as_percent_of_the_mean_size": 12.4, "mean_absolute_difference_in_changes_between_members_as_percent_of_their_mean_size": 11.6}, "LDA against r²SCAN+rVV10": {"on_each_member's_sign": {"agree": 3, "disagree": 0}, "on_each_pair's_order": {"agree": 3, "disagree": 0}, "mean_difference": -0.527, "mean_absolute_difference_as_percent_of_the_mean_size": 14.2, "mean_absolute_difference_in_changes_between_members_as_percent_of_their_mean_size": 8.2}, "HSE06 against r²SCAN+rVV10": {"on_each_member's_sign": {"agree": 3, "disagree": 0}, "on_each_pair's_order": {"agree": 3, "disagree": 0}, "mean_difference": 1.08, "mean_absolute_difference_as_percent_of_the_mean_size": 29.1, "mean_absolute_difference_in_changes_between_members_as_percent_of_their_mean_size": 4.8}, "dielectric-dependent hybrid against r²SCAN+rVV10": {"on_each_member's_sign": {"agree": 3, "disagree": 0}, "on_each_pair's_order": {"agree": 3, "disagree": 0}, "mean_difference": 1.48, "mean_absolute_difference_as_percent_of_the_mean_size": 39.9, "mean_absolute_difference_in_changes_between_members_as_percent_of_their_mean_size": 18.8}}}]}